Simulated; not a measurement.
{"formula": "TaBe", "space_group": "Cmcm", "property": "optical response and colour of a metal", "method": {"name": "r²SCAN", "program": "dft", "known_error": "In our tests on 21 metals, its reflectance near 633 nm missed the measured one by 4 percentage points in the median, but by 19 to 28 in copper, TiN and AuAl₂, and in an earlier test by 38 in VN."}, "notes": ["The spectrum is that of independent particles, without local fields or spin–orbit coupling. The free electrons' damping isn't calculated, but taken as 0.1 eV. The transitions between bands are smeared by 0.1 eV, and their lifetimes, which would smooth peaks and dips, are left out.", "A reflectance is a flat surface's at normal incidence, and the colour is that of its mirror reflection in daylight. They and ε are means over polarisations. The film is free-standing and has that mean ε, and the sunlight is AM1.5G. The sphere is far smaller than the wavelength, and a value for a range is a mean over photon energy. The dip is the lowest clear local minimum from 390 to 750 nm, and its place is only rough.", "The lowest plasmon is taken as the first energy at which ε₁ rises through zero with an ε₂ under 2, or under 5 if that zero is sharp. The strongest peak of energy loss can lie far higher. Over 8 eV ε₁ often grazes zero, so the plasmon can be many eV wide, and another zero could have counted. Its energy hasn't been tested against measurement."], "values": {"unscreened_plasma_energy_of_free_electrons_eV": 5.29, "least_unscreened_plasma_energy_over_polarisations_eV": 4.64, "polarisation_of_plasmon_and_onset": "along c", "lowest_plasmon_eV": 20.39, "interband_onset_eV": null, "reflectance_percent": {"450 nm": 37, "550 nm": 37, "633 nm": 45, "650 nm": 47}, "permittivity_at_633_nm": {"ε1": -1.5, "ε2": 9.0}, "dip_in_reflectance": {"wavelength_nm": 510, "reflectance_percent": 35}, "interband_ε2": {"0.5 eV": 58, "0.75 eV": 43, "1 eV": 34, "1.25 eV": 21, "1.5 eV": 12, "2 eV": 8.6, "3 eV": 11, "5 eV": 11}, "plasmonic_quality_−ε1/ε2_at_633_nm": 0.17, "colour_CIELAB": {"L*": 68, "a*": 6, "b*": 2, "C*": 6}, "sunlight_absorbed_by_an_opaque_piece_percent": 42, "daylight_through_a_10_nm_film_percent": 44, "width_of_hyperbolic_range_eV": 0.0, "absorption_of_a_small_sphere_in_water_um2_per_um3": {"400 to 700 nm": 19, "700 to 1350 nm": 7.0}, "mean_interband_ε2_from_800_to_2500_nm": 32}, "structure": {"cell": {"a": 3.392, "b": 9.154, "c": 3.36}, "sites": [["Ta", "4c", 0, 0.1492, 0.25], ["Be", "4c", 0, 0.4334, 0.25]], "relaxed_in": "r²SCAN", "starting_structure": "a calculated one, made by putting other elements into a structure from the Materials Project or the Crystallography Open Database and relaxing it with the learned potential PET-OMat"}, "ground_state": {"method": "r²SCAN", "program": "dft", "energy_above_hull_meV_per_atom": 13, "magnetic_order": "none"}, "notes_on_the_results": {"notes": ["The free electrons' plasma energy is 5.29 eV (4.8 along a, 4.6 along b and 6.2 along c). The plasmon is given for light polarised along c, where the crystal conducts best. That polarisation's ε₁ first rises through zero at 2.27 eV, but with an ε₂ of 8.5 that is too damped to count as a plasmon. The lowest zero that is sharp, or has little loss, is the plasmon at 20.39 eV. By axis, the lowest plasmons are: none under 8 eV (a zero at 2.13 eV is too damped) along a, 6.90 eV (a zero at 1.90 eV is too damped) along b and none under 8 eV (a zero at 2.27 eV is too damped) along c.", "Up to 8 eV, the mean ε₂ of the transitions between bands has a local peak of 15 at 5.5 eV. For light polarised along c, the ε₂ of the transitions between bands is already over 1 at 0.3 eV, the lowest energy that is looked at, so no onset is given. A clear window, in which it stays under 1 just above the plasmon, is looked for only where the plasmon lies under 5 eV.", "At 633 nm, by axis, ε is −2.7 + 9.1i along a, 0.69 + 9.4i along b and −2.6 + 8.6i along c. Depending on the polarisation, it reflects 48% along a, 40% along b and 47% along c, a contrast of 8 points.", "Between 0.5 and 5 eV, a small sphere of it in water absorbs with its most prominent peak at 1.98 eV, where its cross-section for each volume is 22 μm² per μm³ and ε is −2.2 + 8.6i for the polarisation that absorbs most. By 5 eV that cross-section has risen further, to 33. The sphere's plasmon needs ε₁ near −3.5 and a small ε₂.", "From 6.91 eV to 8 eV, the highest that is looked at, ε₁ is negative for one polarisation and positive for another, and that is the widest of several such stretches. But to count as hyperbolic it has to be larger in size than ε₂ in both, and no such range is 0.05 eV wide. Within that stretch it comes nearest at 7.13 eV, where ε is −1.5 + 4.2i along a, 1.1 + 3.2i along b and −0.78 + 5.7i along c."]}, "run_times": {"this_property": ["r²SCAN single point with independent-particle optics (4 atoms, 1,200 k-points, 600-point k-mesh for the optics, 44 bands, k·p interpolation between the k-points): 20 s on 4 vCPUs (AMD EPYC)."]}}